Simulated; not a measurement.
{"formula": "Y2Au4ZnAl3", "space_group": "P-4m2", "property": "optical response and colour of a metal", "method": {"name": "r²SCAN", "program": "dft", "known_error": "In our tests on 21 metals, its reflectance near 633 nm missed the measured one by 4 percentage points in the median, but by 19 to 28 in copper, TiN and AuAl₂, and in an earlier test by 38 in VN."}, "notes": ["The spectrum is that of independent particles, without local fields or spin–orbit coupling. The free electrons' damping isn't calculated, but taken as 0.1 eV. The transitions between bands are smeared by 0.1 eV, and their lifetimes, which would smooth peaks and dips, are left out.", "A reflectance is a flat surface's at normal incidence, and the colour is that of its mirror reflection in daylight. They and ε are means over polarisations. The film is free-standing and has that mean ε, and the sunlight is AM1.5G. The sphere is far smaller than the wavelength, and a value for a range is a mean over photon energy.", "r²SCAN puts the filled d bands of Au too high, so any transitions from them begin too low, in a true metal by some tenths of an eV.", "The lowest plasmon is taken as the first energy at which ε₁ rises through zero with an ε₂ under 2, or under 5 if that zero is sharp. The strongest peak of energy loss can lie far higher. Over 8 eV ε₁ often grazes zero, so the plasmon can be many eV wide, and another zero could have counted. Its energy hasn't been tested against measurement."], "values": {"unscreened_plasma_energy_of_free_electrons_eV": 5.15, "least_unscreened_plasma_energy_over_polarisations_eV": 3.96, "polarisation_of_plasmon_and_onset": "across c", "lowest_plasmon_eV": 11.96, "interband_onset_eV": null, "reflectance_percent": {"450 nm": 40, "550 nm": 51, "633 nm": 69, "650 nm": 70}, "permittivity_at_633_nm": {"ε1": -10, "ε2": 9.7}, "interband_ε2": {"0.5 eV": 81, "0.75 eV": 41, "1 eV": 25, "1.25 eV": 24, "1.5 eV": 20, "2 eV": 8.7, "3 eV": 9.4, "5 eV": 7.8}, "plasmonic_quality_−ε1/ε2_at_633_nm": 1.1, "colour_CIELAB": {"L*": 78, "a*": 8, "b*": 14, "C*": 16}, "sunlight_absorbed_by_an_opaque_piece_percent": 35, "daylight_through_a_10_nm_film_percent": 43, "width_of_hyperbolic_range_eV": 0.0, "absorption_of_a_small_sphere_in_water_um2_per_um3": {"400 to 700 nm": 25, "700 to 1350 nm": 4.8}, "mean_interband_ε2_from_800_to_2500_nm": 34}, "structure": {"cell": {"a": 4.313, "c": 10.455}, "sites": [["Y", "2g", 0, 0.5, 0.2532], ["Au", "1a", 0, 0, 0], ["Au", "1b", 0.5, 0.5, 0], ["Au", "2g", 0, 0.5, 0.6352], ["Zn", "1c", 0.5, 0.5, 0.5], ["Al", "1d", 0, 0, 0.5], ["Al", "2g", 0, 0.5, 0.8685]], "relaxed_in": "r²SCAN", "starting_structure": "a calculated one from the Alexandria database"}, "ground_state": {"method": "r²SCAN", "program": "dft", "energy_above_hull_meV_per_atom": 19, "magnetic_order": "none"}, "notes_on_the_results": {"notes": ["The free electrons' plasma energy is 5.15 eV (5.7 across c and 4.0 along c). The plasmon is given for light polarised across c, where the crystal conducts best. That polarisation's ε₁ first rises through zero at 2.63 eV, but with an ε₂ of 8.9 that is too damped to count as a plasmon. The lowest zero that is sharp, or has little loss, is the plasmon at 11.96 eV.", "Up to 8 eV, the mean ε₂ of the transitions between bands has a local peak of 11 at 3.8 eV. For light polarised across c, the ε₂ of the transitions between bands is already over 1 at 0.3 eV, the lowest energy that is looked at, so no onset is given. A clear window, in which it stays under 1 just above the plasmon, is looked for only where the plasmon lies under 5 eV.", "At 633 nm, depending on the polarisation, it reflects 68% across c and 71% along c, a contrast of 3 points.", "The absorption of a small sphere of it in water has no strong, clear peak between 0.5 and 5 eV, but rises to 67 μm² per μm³ by 5 eV. The sphere's plasmon needs ε₁ near −3.5 and a small ε₂.", "From 2.88 eV to 3.09 eV, ε₁ is negative for one polarisation and positive for another, and that is the widest of several such stretches. But to count as hyperbolic it has to be larger in size than ε₂ in both, and no such range is 0.05 eV wide. Within that stretch it comes nearest at 3.00 eV, where ε is −0.40 + 9.8i across c and 0.66 + 8.9i along c."]}, "run_times": {"this_property": ["r²SCAN single point with independent-particle optics (10 atoms, 294 k-points, 147-point k-mesh for the optics, 130 bands, k·p interpolation between the k-points): 83 s on 4 vCPUs (AMD EPYC)."]}}